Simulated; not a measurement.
{"material": "LaNiIn", "space_group": "P-62m (189)", "method": "Plane-wave PAW DFT in our DFT code, on a perfect, fully ordered crystal, which may really be disordered, or stable only at another pressure or temperature. The main method, r²SCAN, relaxed it at 0 K within its space group, and searched its primitive cell for a lower electronic or magnetic state. Its Fermi surface is in r²SCAN, PBEsol, LAK (the meta-GGA of Lebeda, Aschebrock and Kümmel), HSE06 and r²SCAN with spin–orbit coupling, all from that structure and any moments, with no further search. Spin–orbit coupling is left out unless it's named. The interpolated bands were cut into sheets at a row of energies, for a thermal mean at 295 K, and Chambers's formula was summed over the electrons' semiclassical orbits on them, without magnetic breakdown. Except in any section on phonons, the scattering isn't calculated. Every state is assumed to have either the same mean free path λ or the same relaxation time, whose size then cancels from the weak-field Hall coefficient. In r²SCAN with spin–orbit coupling the sheets are the program's coarser ones, since the run with the usual ones failed. The Hall tensors for assumed scattering in r²SCAN with spin–orbit coupling, at 295 K, and any bands' parts of them, come instead from further runs, in which our own code summed the weak-field limit of Chambers's formula over the sheets' triangles, with no orbits. Those sheets were cut at the usual accuracy, though in r²SCAN with spin–orbit coupling without the program's optional refinement.", "definitions": "The Hall tensor R is that of E = (R B) × J, and is negative for electrons. Its mean is a third of its trace. The Hall density is 1/|eR|, from that mean, and counts the carriers only for a single round pocket. ρλ is the resistivity times an equal path, and its mean is that of the mean conductivity. The Hall mobility is the size of the mean R over the mean resistivity, so in an anisotropic metal it mixes directions. It's left out where the anisotropy is extreme, or puts it above the mobility for every choice of axes. The ballistic conductance is per area of the named plane. x lies along a, y in the plane of a and b, and z at right angles to both.", "tests": "Our tests, as shares of a Hall tensor's largest component (or of 0.5e-10 m³/C, if that is more), for assumed scattering: in the main method, finer meshes and sheets moved about 4,000 metals' tensors at 0 K by a median 0.3%, about one in 100 by over 10%, and the worst by 56%. Our own sum over the triangles stands in for the orbits where the usual sheets failed, where ρλ differs over tenfold between directions, or where the tensors at 0 and 295 K lie very far apart. In PBEsol, VASP with BoltzTraP2 repeated 131 cells of up to 8 atoms within a median 2.5% for equal paths and 5% for equal times, though a tenth were over about 20% off, and the worst 73%. The finer settings moved the mean transverse magnetoresistance at 100 T nm by a median 0.3% of itself and up to 20%, where it's over 0.001%. HSE06's k-mesh is twice as coarse as the others', and neither it nor the phonons' meshes were tested.", "lab_check": "Our Hall coefficients missed their lab check, which was fixed beforehand for equal paths. In 15 nonmagnetic compounds at room temperature, two of them silicides and none an aluminide, the main method's differed from the measured ones by a median 59%, with one sign wrong, and 5 of 14 elements' signs were wrong too. For equal times the compounds' differed by 57%, with no sign wrong. With the phonons' own scattering they differed by 39%, with no sign wrong, in the 14 that gave a value. Most of the measurements are of films or were read off figures, and three doubtful ones were left out. Other studies of three of our worst misses, which we looked for only afterwards, differ from those used by up to tenfold and lie nearer to ours, so these figures may overstate our errors up to twofold.", "series": ["Crystals in P-62m with 3 In, 3 La and 1+2 X in the primitive cell: Hall coefficients"], "doubts": ["Some of these results are doubtful; see the notes after them."], "with_the_phonons'_scattering": "Its phonons weren't calculated, so its stability is unchecked too.", "Hall_coefficient_at_295_K_for_assumed_scattering_1e-10_m3_C": {"r²SCAN": {"equal_mean_free_paths": {"field along a": 1.42, "field along c": 6.36, "mean": 3.07}, "equal_relaxation_times": {"field along a": 3.24, "field along c": 8.17, "mean": 4.88}}, "PBEsol": {"equal_mean_free_paths": {"field along a": 1.09, "field along c": 6.1, "mean": 2.76}, "equal_relaxation_times": {"field along a": 3.05, "field along c": 7.17, "mean": 4.42}}, "LAK": {"equal_mean_free_paths": {"field along a": 1.62, "field along c": 5.23, "mean": 2.83}, "equal_relaxation_times": {"field along a": 2.94, "field along c": 7.68, "mean": 4.52}}, "HSE06": {"equal_mean_free_paths": {"field along a": 1.03, "field along c": 10.3, "mean": 4.11}, "equal_relaxation_times": {"field along a": 3.68, "field along c": 13.0, "mean": 6.79}}, "r²SCAN with spin–orbit coupling": {"equal_mean_free_paths": {"field along a": 1.77, "field along c": 5.39, "mean": 2.98}, "equal_relaxation_times": {"field along a": 3.61, "field along c": 7.67, "mean": 4.96}}}, "its_mean_for_equal_paths": {"sign": "All 5 methods with a value have it positive, though they share that assumption.", "range_across_methods_1e-10_m3_C": 1.35, "as_percent_of_their_mean_size": 43.0}, "from_that_mean": {"r²SCAN": {"sign": "as of holes", "Hall_density_1e22_per_cm3": 2.03, "Hall_density_per_atom": 0.455, "Hall_mobility_for_each_nm_of_path_cm2_V_s": 1.85}, "PBEsol": {"sign": "as of holes", "Hall_density_1e22_per_cm3": 2.26, "Hall_density_per_atom": 0.506, "Hall_mobility_for_each_nm_of_path_cm2_V_s": 1.66}, "LAK": {"sign": "as of holes", "Hall_density_1e22_per_cm3": 2.21, "Hall_density_per_atom": 0.494, "Hall_mobility_for_each_nm_of_path_cm2_V_s": 1.69}, "HSE06": {"sign": "as of holes", "Hall_density_1e22_per_cm3": 1.52, "Hall_density_per_atom": 0.34, "Hall_mobility_for_each_nm_of_path_cm2_V_s": 2.45}, "r²SCAN with spin–orbit coupling": {"sign": "as of holes", "Hall_density_1e22_per_cm3": 2.1, "Hall_density_per_atom": 0.469, "Hall_mobility_for_each_nm_of_path_cm2_V_s": 1.76}}, "by_band_in_r²SCAN_for_equal_paths": {"about": "The bands near the Fermi level, upwards in energy, but for those with next to no part. Two that a screw axis sticks together on a face of the zone count as one.", "bands": [{"percent_of_the_conductivity": 6.6, "part_of_the_mean_Hall_coefficient_1e-10_m3_C": 1.16}, {"percent_of_the_conductivity": 23.9, "part_of_the_mean_Hall_coefficient_1e-10_m3_C": 1.6}, {"percent_of_the_conductivity": 24.9, "part_of_the_mean_Hall_coefficient_1e-10_m3_C": 0.827}, {"percent_of_the_conductivity": 25.5, "part_of_the_mean_Hall_coefficient_1e-10_m3_C": 1.21}, {"percent_of_the_conductivity": 19.0, "part_of_the_mean_Hall_coefficient_1e-10_m3_C": -1.53}, {"percent_of_the_conductivity": 0.1, "part_of_the_mean_Hall_coefficient_1e-10_m3_C": -0.182}]}, "magnetoresistance": {"about": "The rise of the resistivity in a field, in % and to no finer than 0.001, for equal paths. It depends only on the field times the path. A mean is over fields and currents along x, y and z. These values have no lab check.", "transverse_mean": {"r²SCAN": {"100 T nm": 2.5, "1000 T nm": 65.0}, "PBEsol": {"100 T nm": 2.7, "1000 T nm": 69.0}, "LAK": {"100 T nm": 2.5, "1000 T nm": 64.0}, "HSE06": {"100 T nm": 2.3, "1000 T nm": 64.0}, "r²SCAN with spin–orbit coupling": {"100 T nm": 2.3, "1000 T nm": 64.0}}, "longitudinal_mean": {"r²SCAN": {"100 T nm": 1.4, "1000 T nm": 25.0}, "PBEsol": {"100 T nm": 1.4, "1000 T nm": 26.0}, "LAK": {"100 T nm": 1.3, "1000 T nm": 25.0}, "HSE06": {"100 T nm": 1.1, "1000 T nm": 21.0}, "r²SCAN with spin–orbit coupling": {"100 T nm": 1.2, "1000 T nm": 25.0}}, "in_r²SCAN_at_100_T_nm": {"field along x": {"current along x": 1.9, "current along y": 4.1, "current along z": 1.3}, "field along y": {"current along x": 4.2, "current along y": 1.8, "current along z": 1.2}, "field along z": {"current along x": 2.0, "current along y": 2.0, "current along z": 0.41}}}, "Fermi_surface": {"r²SCAN": {"rho_lambda_1e-16_ohm_m2": {"along a": 22.4, "along c": 10.9, "mean": 16.6}, "mean_speed_1e5_m_s": 3.44, "ballistic_conductance_1e15_S_m2": {"(0001)": 0.576, "(10-10)": 0.363, "(11-20)": 0.364, "(10-11)": 0.539}}, "PBEsol": {"rho_lambda_1e-16_ohm_m2": {"along a": 21.9, "along c": 11.3, "mean": 16.7}, "mean_speed_1e5_m_s": 3.19, "ballistic_conductance_1e15_S_m2": {"(0001)": 0.562, "(10-10)": 0.368, "(11-20)": 0.369, "(10-11)": 0.529}}, "LAK": {"rho_lambda_1e-16_ohm_m2": {"along a": 23.1, "along c": 10.8, "mean": 16.7}, "mean_speed_1e5_m_s": 3.47, "ballistic_conductance_1e15_S_m2": {"(0001)": 0.577, "(10-10)": 0.355, "(11-20)": 0.357, "(10-11)": 0.538}}, "HSE06": {"rho_lambda_1e-16_ohm_m2": {"along a": 23.9, "along c": 10.5, "mean": 16.7}, "mean_speed_1e5_m_s": 4.19, "ballistic_conductance_1e15_S_m2": {"(0001)": 0.583, "(10-10)": 0.338, "(11-20)": 0.335, "(10-11)": 0.545}}, "r²SCAN with spin–orbit coupling": {"rho_lambda_1e-16_ohm_m2": {"along a": 23.4, "along c": 10.9, "mean": 16.9}, "mean_speed_1e5_m_s": 3.4, "ballistic_conductance_1e15_S_m2": {"(0001)": 0.572, "(10-10)": 0.35, "(11-20)": 0.351, "(10-11)": 0.533}}}, "at_0_K": {"Hall_coefficient_1e-10_m3_C": {"r²SCAN": {"equal_mean_free_paths": {"field along a": 1.34, "field along c": 9.26, "mean": 3.98}, "equal_relaxation_times": {"field along a": 3.11, "field along c": 9.93, "mean": 5.39}}}, "largest_change_of_a_component_with_finer_meshes_and_sheets_in_r²SCAN": {"equal_mean_free_paths": {"1e-10_m3_C": 0.036, "percent_of_the_largest_component": 0.4}, "equal_relaxation_times": {"1e-10_m3_C": 0.038, "percent_of_the_largest_component": 0.4}}}, "copper_calculated_likewise": {"Hall_coefficient_at_295_K_1e-10_m3_C": {"with_the_phonons'_scattering": {"r²SCAN": -0.399, "PBEsol": -0.389, "RPBE": -0.477}, "equal_mean_free_paths": {"r²SCAN": -0.357, "PBEsol": -0.358, "LAK": -0.35, "HSE06": -0.375}, "equal_relaxation_times": {"r²SCAN": -0.452, "PBEsol": -0.453, "LAK": -0.444, "HSE06": -0.472}}, "transverse_magnetoresistance_at_100_T_nm_percent": {"r²SCAN": 0.027, "PBEsol": 0.027, "LAK": 0.027, "HSE06": 0.028}}, "structure_in_r²SCAN": {"conventional_cell": {"lengths_A": [7.5955, 7.5955, 4.0298], "angles_deg": [90.0, 90.0, 120.0]}, "primitive_vectors_A": [[7.5955, 0.0, 0.0], [-3.7977, 6.5779, 0.0], [0.0, 0.0, 4.0298]], "fractional_sites": [["La", 0.4179, 0.0, 0.0], ["La", 0.0, 0.4179, 0.0], ["La", 0.5821, 0.5821, 0.0], ["Ni", 0.0, 0.0, 0.0], ["Ni", 0.3333, 0.6667, 0.5], ["Ni", 0.6667, 0.3333, 0.5], ["In", 0.7594, 0.0, 0.5], ["In", 0.0, 0.7594, 0.5], ["In", 0.2406, 0.2406, 0.5]]}, "notes_on_the_results": {"doubts": ["In HSE06 the program warned of a possible lower state, with a gap or unpaired spins, though true metals can get that warning too. None was searched for.", "In r²SCAN its ρλ differs 2.1-fold between directions, so a polycrystal's Hall coefficient can lie far from this mean."]}, "run_times": ["r²SCAN relaxation of the crystal, with a search for lower electronic states, in our DFT code (9 atoms): 223 s on 32 vCPUs (AMD EPYC 9755).", "r²SCAN Fermi sheets at 295 K, with their orbits in a magnetic field, in our DFT code (9 atoms): 517 s on 16 vCPUs (Intel Xeon).", "r²SCAN Fermi sheets at 0 K, with their orbits in a magnetic field, in our DFT code, 2 runs (9 atoms): 54 to 114 s each on 16 vCPUs (Intel Xeon).", "PBEsol Fermi sheets at 295 K, with their orbits in a magnetic field, in our DFT code (9 atoms): 239 s on 16 vCPUs (Intel Xeon).", "LAK Fermi sheets at 295 K, with their orbits in a magnetic field, in our DFT code (9 atoms): 206 s on 16 vCPUs (AMD EPYC).", "HSE06 Fermi sheets at 295 K, with their orbits in a magnetic field, in our DFT code (9 atoms): 306 s on 16 vCPUs (Intel Xeon).", "r²SCAN with spin–orbit coupling Fermi sheets at 295 K, with their orbits in a magnetic field, in our DFT code, in which at least one calculation stopped for want of memory: 391 s on 16 vCPUs (Intel Xeon).", "r²SCAN with spin–orbit coupling Fermi sheets at 295 K, with their orbits in a magnetic field, in our DFT code (9 atoms): 90 s on 16 vCPUs (AMD EPYC).", "r²SCAN with spin–orbit coupling Fermi sheets at 295 K, for the sum over their triangles, in our DFT code (9 atoms): 184 s on 16 vCPUs (AMD EPYC)."]}